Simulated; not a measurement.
{"formula": "AlAs", "space_group": "F-43m", "property": "the band gap in LAK, TASK, mTASK or HLE17, semilocal stand-ins for a hybrid", "method": {"name": "a meta-GGA made for gaps, starting from the crystal as relaxed in r²SCAN", "program": "VASP 6.6.1", "settings": {"functional": "mTASK"}, "run_in": "mTASK", "in_general": "Each meta-GGA is self-consistent on the ground state's structure and magnetic order, without spin–orbit coupling. In our tests against measured gaps, mean errors for s–p semiconductors and wide-gap insulators were: TASK +0.1 and −0.5 eV, mTASK +0.4 and +0.5, LAK −0.2 and −2.4, HLE17 −0.3 and −1.7, and r²SCAN −0.6 and −2.5. All were low for oxides with empty d shells, and TASK averaged −0.7 in oxides and fluorides. VASP gives the levels, and our own scripts find the band edges. Any check in GPAW calls Libxc through a wrapper of our own for LAK and HLE17, and makes some of its PAW files afresh."}, "structure": {"cell": {"a": 5.678}, "sites": [["Al", "4a", 0, 0, 0], ["As", "4c", 0.25, 0.25, 0.25]], "relaxed_in": "r²SCAN", "starting_structure": "a measured one from the Crystallography Open Database"}, "values": {"band_gap_in_mTASK_in_eV": 2.72, "excess_of_the_least_direct_gap_over_the_band_gap_in_mTASK_in_eV": 1.37}, "notes_on_the_results": {"notes": ["Band gap in mTASK, by VASP, on the structure that r²SCAN gave: 2.72 eV, indirect, from Γ to X. The least direct gap is 4.09 eV, at Γ.", "Band gap in r²SCAN itself, by our DFT code in the ground state: 1.81 eV, indirect, from Γ to X."]}, "run_times": {"this_calculation": ["VASP, mTASK ground state and band-edge search (2 atoms, 6×6×6 k-mesh): 32 s on 16 vCPUs (AMD EPYC)."]}}